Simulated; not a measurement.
{"formula": "BaIn4F12", "space_group": "Im-3m", "property": "band gap", "method": {"name": "HSE06, without phonons or spin–orbit coupling, but for the values that name the coupling", "program": "dft", "known_error": "In our tests HSE06 closed several narrow gaps, of up to 0.3 eV, and an optical one of 0.75 eV. A zero can also be false where the real crystal has a lower symmetry."}, "notes": ["The calculation keeps the crystal's symmetry, so it could miss a gap that needs orbitals or charges to order, or atoms to pair."], "caution": "The crystal's structure or ground state is in some doubt; see the notes after the results.", "values": {"band_gap_eV": 0.0, "band_gap_with_spin_orbit_eV": 0.0}, "structure": {"cell": {"a": 8.636}, "sites": [["Ba", "2a", 0, 0, 0], ["In", "8c", 0.25, 0.25, 0.25], ["F", "24h", 0, 0.2329, 0.2329]], "relaxed_in": "r²SCAN", "starting_structure": "a calculated one from the Alexandria database"}, "ground_state": {"method": "r²SCAN", "program": "dft", "energy_above_hull_meV_per_atom": 141, "band_gap_eV": 0.0, "magnetic_order": "none"}, "notes_on_the_results": {"notes": ["When HSE06 is made self-consistent with spin–orbit coupling, there is still no gap.", "The remaining notes are on the crystal's structure and ground state.", "The crystal's relaxation began in space group Im-3 with 17 atoms in the primitive cell, and ended within 0.03 Å of the higher symmetry of space group Im-3m.", "The ground state's Fermi level lies about 2.1 eV above a gap of about 3.9 eV, with 2 electrons between them for every 17 atoms.", "In our runs, under 1% of the halogen-rich crystals that began from a measured structure were metals without moments. So the real crystal may distort, split its valences or take moments, and have a gap, though HSE06 seldom opened one in such a metal's own structure."]}, "run_times": {"this_property": ["HSE06 single point with band energies (17 atoms, 4×4×4 k-mesh, bands at 3 k-points): 26 s on 16 vCPUs (AMD EPYC).", "r²SCAN+SOC single point with band energies (17 atoms, 5×5×5 k-mesh, with a search for the band edges over many further k-points): 17 s on 16 vCPUs (AMD EPYC).", "HSE06+SOC single point (17 atoms, 4×4×4 k-mesh): 2.0 min on 32 vCPUs (AMD EPYC).", "Together these used 76 vCPU-minutes."]}}